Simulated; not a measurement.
{"formula": "Sc7BCl12", "space_group": "R3", "property": "effective masses", "method": {"name": "r²SCAN without spin–orbit coupling or phonons, as the bare bands' conductivity masses, averaged over each edge's carriers at 300 K", "program": "The DFT code and BoltzTraP2 26.3.1", "known_error": "We have no test on magnets or on bands as narrow as its electrons' and holes', whose masses depend strongly on the functional, and whose real carriers often hop as small polarons."}, "notes": ["A carrier's mass is the harmonic mean over directions.", "The distance to the next band is the least at one k-point, among the states within 0.1 eV of the edge.", "The moments are held in their order, which a real crystal may have lost at 300 K. Another order, even of nearly the same energy, can halve or double a heavy mass.", "The remaining notes are on the crystal's structure and ground state.", "r²SCAN can choose the wrong magnetic order, or give one to a crystal that really has none."], "caution": "Some of these results are doubtful; see the notes after them.", "values": {"electron_mass_mₑ": 4.0, "electron_masses_by_direction_mₑ": {"in the ab plane": 4.4, "along c": 3.5}, "electron_density_of_states_mass_mₑ": 5.3, "effective_density_of_conduction_states_at_300_K_per_cm3": 3.1e+20, "distance_to_the_next_conduction_band_of_its_spin_eV": 0.0, "hole_mass_mₑ": 9.1, "hole_masses_by_direction_mₑ": {"in the ab plane": 10, "along c": 7.3}, "hole_density_of_states_mass_mₑ": 5.5, "effective_density_of_valence_states_at_300_K_per_cm3": 3.2e+20, "distance_to_the_next_valence_band_of_its_spin_eV": 0.06}, "structure": {"cell": {"a": 13.091, "c": 8.915}, "sites": [["Sc", "3a", 0, 0, 0], ["Sc", "9b", 0.0445, 0.164, 0.3705], ["Sc", "9b", 0.1608, 0.1173, 0.6695], ["B", "3a", 0, 0, 0.5155], ["Cl", "9b", 0.0243, 0.5869, 0.1785], ["Cl", "9b", 0.0512, 0.1839, 0.8521], ["Cl", "9b", 0.1063, 0.3575, 0.1896], ["Cl", "9b", 0.1734, 0.1251, 0.1809]], "relaxed_in": "r²SCAN", "starting_structure": "a measured one from the Crystallography Open Database"}, "ground_state": {"method": "r²SCAN", "program": "dft", "energy_above_hull_meV_per_atom": 0, "magnetic_order": "antiferromagnetic"}, "notes_on_the_results": {"notes": ["The gap of these bands, 0.31 eV, is well under HSE06's, 0.93, so their edges may be other states than the real ones, or have other shapes.", "The magnetic cell is twice as large as the crystal's primitive cell. That folds the bands, so the next band can be the same one, brought from another wavevector.", "The remaining notes are on the crystal's structure and ground state.", "The crystal's relaxation began in space group R-3 with 20 atoms in the primitive cell, and didn't keep that symmetry.", "Without a U, the gap in r²SCAN of a compound with moments on an open d shell can be several times too narrow."]}, "run_times": {"this_property": ["r²SCAN single point with band energies, 5 runs (40 atoms, 108 k-points, spin-polarised): from 62 s (bands at 15 k-points) to 8.6 min (bands at 320 k-points) on 16 vCPUs (AMD EPYC), summing to 25 min.", "BoltzTraP2, band interpolation and Boltzmann transport (40 atoms, 20 bands, 187 irreducible k-points): 6 s on 4 vCPUs (AMD EPYC).", "Together these used 6.6 vCPU-hours."]}}